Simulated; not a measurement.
{"material": "amorphous Ga₆₁In₁₅Zn₁₃Si₁₁ oxide", "family": "amorphous oxide semiconductors", "design": {"base": "Ga", "second": "In", "second_percent": 15, "third": "Zn", "third_percent": 13, "fourth": "Si", "fourth_percent": 11}, "nominal_atomic_percent": {"Ga": 24.5, "In": 6.02, "O": 59.84, "Si": 4.42, "Zn": 5.22}, "method": "One cell of this glass, which learned potentials quenched from the melt and DFT then relaxed. One cell's values scatter about the glass's. Springs kept the hot anions from pairing. So fast a quench leaves more disorder than a real glass has, and the composition may really crystallise or unmix. VASP then calculated the cells in r²SCAN+rVV10 at one k-point, without spin. A learned potential proposes how the ions follow a strain or a field, and directions in which it slides are pinned. That can leave one cell's modulus a fifth too high. The moduli are Voigt's averages, an upper bound. Neighbours are counted within 1.32 times the cation's usual distance to its three nearest anions, and their means are over the cations. The mean bond length averages each kind of bond's median. The formation energy is from the elements' crystals and molecules, with no correction. The electrons' responses are plain r²SCAN's. The spectrum is of independent electrons on a finer mesh, with the empty bands raised by HSE06's shift. Tauc's line is fitted where α is 30,000 to 200,000 per cm, and no gap is given where it ends well below the cells' lowest transitions. The index is at 633 nm, from ε∞ in a finite field, with that spectrum's dispersion.", "check_against_measurements": {"summary": "Against measurements on dense films and bulk glasses of oxides and oxynitrides, this method's mean error, and its root-mean-square error in a change, were: density 1% low and 5% (45 cases); Young's modulus 18% low and 21% (29 cases); index 1% high and 3% (34 cases); dielectric constant κ 3% low and 37% (76 cases); Tauc gap 13% low and 23% (31 cases, and 1 with no value). Over amorphous materials of all sorts, they were 1% high and 2% for 50 bond lengths, and 1% high and 13% for 53 coordination numbers. No formation energy or thermal conductivity was compared.", "properties": {"density": {"bar": "met", "least_change_taken_as_resolved": "12%"}, "Young's modulus": {"bar": "missed, with an error in a change of 21% (23% among films), against a bar of 11% and 64% for predicting no change", "least_change_taken_as_resolved": "26%"}, "refractive index": {"bar": "missed, with an error in a change of 4.1% among films, against a bar of 3.5% and 19% for predicting no change", "least_change_taken_as_resolved": "7%"}, "dielectric constant κ": {"bar": "missed, with an error in a change of 37% (45% among films), against a bar of 15% and 90% for predicting no change", "least_change_taken_as_resolved": "57%"}, "mean bond length": {"bar": "missed, with an error in a change of 2.7% among films, against a bar of 2% and 22% for predicting no change", "least_change_taken_as_resolved": "4%"}, "mean coordination number": {"bar": "missed, with an error in a change of 13% (15% among films), against a bar of 10% and 69% for predicting no change", "least_change_taken_as_resolved": "17%"}}}, "atoms_in_the_cell": {"Ga": 24, "In": 6, "O": 58, "Si": 4, "Zn": 5}, "density_g_per_cm3": 5.127, "youngs_modulus_gpa": 101.443, "mean_coordination": 4.538, "mean_bond_length_angstrom": 1.919, "formation_energy_ev_per_atom": -2.024, "static_dielectric_constant": 10.019, "refractive_index": 1.878, "bulk_modulus_gpa": 82.684, "shear_modulus_gpa": 39.152, "electronic_dielectric_constant": 3.415, "hse06_gap_between_levels_at_gamma_ev": 3.124, "failures": [], "structure_from_the_learned_potential": {"cubic_cell_side_angstrom": 10.724, "positions_angstrom": {"Ga": [[2.741, 5.554, 10.293], [0.787, 5.444, 2.07], [8.54, 10.357, 2.963], [8.848, 7.637, 8.435], [3.709, 2.855, 7.614], [3.185, 8.104, 7.738], [0.105, 3.053, 0.227], [7.786, 0.137, 5.924], [6.036, 9.397, 8.237], [7.488, 9.903, 0.28], [3.35, 0.618, 2.997], [10.446, 4.504, 5.96], [8.989, 5.804, 0.372], [5.708, 1.411, 1.771], [8.824, 5.476, 3.525], [8.876, 1.0, 8.753], [1.647, 1.854, 5.662], [0.175, 9.719, 7.183], [6.042, 1.798, 9.512], [5.004, 8.249, 5.169], [0.807, 7.734, 10.03], [0.231, 10.531, 10.601], [5.043, 3.539, 3.971], [0.821, 10.449, 4.035]], "In": [[8.279, 4.222, 8.358], [6.877, 7.682, 2.257], [0.88, 7.327, 5.309], [5.682, 4.651, 0.402], [3.877, 6.113, 2.782], [8.213, 7.639, 5.602]], "O": [[9.817, 8.136, 6.886], [8.676, 3.732, 6.274], [1.968, 1.474, 3.879], [9.932, 5.98, 4.976], [7.545, 2.24, 8.531], [3.72, 4.753, 4.607], [10.136, 0.567, 3.085], [3.661, 4.047, 0.011], [6.19, 2.595, 0.447], [1.819, 2.735, 7.357], [9.76, 6.038, 2.064], [2.315, 7.048, 9.085], [4.078, 6.476, 0.683], [6.333, 8.223, 6.472], [8.611, 3.678, 3.647], [7.514, 6.632, 3.951], [1.381, 3.782, 9.722], [0.417, 3.118, 5.046], [4.419, 10.004, 4.998], [7.976, 1.54, 4.828], [4.269, 1.963, 9.042], [3.841, 7.007, 6.155], [0.537, 3.638, 1.952], [6.384, 4.789, 9.131], [2.364, 9.792, 3.139], [5.944, 8.96, 0.931], [1.253, 6.16, 0.466], [6.339, 3.653, 5.207], [0.48, 9.508, 9.005], [4.903, 7.789, 8.71], [7.537, 8.651, 9.145], [8.496, 8.953, 1.717], [3.945, 4.611, 7.257], [1.713, 8.599, 6.723], [7.984, 9.574, 4.604], [0.102, 8.691, 4.006], [5.052, 7.647, 3.472], [10.38, 2.089, 8.745], [7.985, 6.26, 7.496], [3.957, 0.897, 1.247], [9.039, 10.659, 7.276], [0.845, 8.972, 0.685], [7.251, 6.076, 0.886], [1.04, 1.41, 0.307], [0.738, 0.238, 5.882], [4.091, 9.849, 7.621], [6.141, 0.245, 6.836], [10.515, 4.54, 7.799], [7.241, 0.455, 1.874], [1.663, 5.549, 6.069], [3.752, 1.545, 6.238], [9.801, 6.975, 9.848], [6.315, 10.715, 9.645], [4.897, 1.775, 3.446], [9.298, 4.09, 10.432], [1.833, 6.527, 3.16], [5.256, 4.59, 2.49], [9.106, 0.157, 10.381]], "Si": [[0.652, 3.291, 8.371], [4.545, 0.108, 6.374], [7.842, 3.121, 5.022], [3.28, 5.431, 6.027]], "Zn": [[10.491, 2.458, 3.335], [1.28, 8.356, 2.402], [4.846, 7.987, 10.596], [6.09, 6.373, 8.111], [3.07, 2.169, 0.026]]}}, "structure_relaxed_by_dft": {"cubic_cell_side_angstrom": 10.65, "positions_angstrom": {"Ga": [[2.679, 5.427, 10.233], [0.768, 5.382, 2.102], [8.559, 10.201, 2.9], [8.777, 7.571, 8.369], [3.688, 2.9, 7.618], [3.144, 8.062, 7.676], [0.098, 3.025, 0.201], [7.736, 0.108, 5.85], [5.99, 9.338, 8.164], [7.46, 9.795, 0.228], [3.481, 0.434, 3.118], [10.405, 4.496, 5.893], [8.919, 5.77, 0.37], [5.729, 1.339, 1.777], [8.702, 5.438, 3.485], [8.831, 1.013, 8.676], [1.68, 1.885, 5.589], [0.172, 9.665, 7.107], [6.001, 1.809, 9.444], [4.944, 8.254, 5.103], [0.819, 7.676, 9.954], [0.265, 10.467, 10.516], [5.01, 3.492, 3.982], [0.864, 10.392, 3.991]], "In": [[8.2, 4.208, 8.286], [6.805, 7.637, 2.234], [0.855, 7.298, 5.225], [5.625, 4.594, 0.442], [3.83, 6.065, 2.774], [8.128, 7.556, 5.56]], "O": [[9.744, 8.062, 6.825], [8.656, 3.687, 6.219], [2.062, 1.394, 3.848], [9.822, 5.962, 4.92], [7.493, 2.236, 8.434], [3.664, 4.682, 4.611], [10.117, 0.553, 2.985], [3.6, 3.931, 0.146], [6.179, 2.561, 0.472], [1.808, 2.817, 7.285], [9.678, 6.018, 2.06], [2.298, 6.956, 9.002], [4.054, 6.382, 0.669], [6.275, 8.26, 6.411], [8.495, 3.636, 3.583], [7.361, 6.554, 3.936], [1.36, 3.884, 9.651], [0.459, 3.14, 4.929], [4.391, 10.048, 4.892], [7.972, 1.511, 4.763], [4.212, 1.933, 9.012], [3.812, 6.99, 6.076], [0.497, 3.587, 1.937], [6.274, 4.68, 9.075], [2.388, 9.579, 3.182], [5.883, 8.919, 0.923], [1.267, 6.159, 0.532], [6.29, 3.611, 5.25], [0.52, 9.444, 8.922], [4.849, 7.765, 8.644], [7.494, 8.599, 9.109], [8.482, 8.8, 1.64], [3.934, 4.673, 7.276], [1.704, 8.562, 6.621], [7.901, 9.463, 4.527], [0.015, 8.668, 3.958], [4.963, 7.652, 3.407], [10.334, 2.133, 8.712], [7.843, 6.22, 7.439], [3.993, 0.741, 1.316], [8.988, 10.573, 7.21], [0.874, 8.924, 0.677], [7.177, 6.032, 0.873], [1.098, 1.418, 0.271], [0.73, 0.288, 5.839], [4.038, 9.819, 7.507], [6.107, 0.307, 6.765], [10.407, 4.591, 7.742], [7.28, 0.413, 1.832], [1.628, 5.533, 6.058], [3.745, 1.634, 6.189], [9.746, 6.905, 9.766], [6.268, 10.649, 9.554], [4.971, 1.727, 3.467], [9.205, 4.055, 10.356], [1.796, 6.467, 3.216], [5.255, 4.579, 2.529], [9.075, 0.174, 10.301]], "Si": [[0.646, 3.36, 8.304], [4.522, 0.19, 6.311], [7.784, 3.081, 4.994], [3.243, 5.419, 6.003]], "Zn": [[10.296, 2.441, 3.302], [1.218, 8.264, 2.381], [4.744, 7.947, 10.546], [5.944, 6.267, 8.082], [3.07, 2.035, 0.154]]}}, "run_times": ["melt and quench on the learned potential PET-MAD-S 1.6, 6 runs (97 to 100 atoms): 4,622 to 6,123 s each on 4 vCPUs (Intel Xeon).", "r²SCAN+rVV10 relaxation in VASP, 6 runs (97 to 100 atoms): 640 to 5,437 s each on 16 vCPUs (AMD EPYC, Intel Xeon).", "r²SCAN response to a field in VASP, 4 runs (97 to 100 atoms): 1,089 to 3,133 s each on 16 vCPUs (AMD EPYC, Intel Xeon).", "r²SCAN+rVV10 force constants in VASP, 4 runs (97 to 100 atoms): 1,459 to 1,873 s each on 16 vCPUs (Intel Xeon).", "r²SCAN+rVV10 elastic constants in VASP, 6 runs (97 to 100 atoms): 1,995 to 3,539 s each on 16 vCPUs (AMD EPYC).", "HSE06 levels in VASP, 4 runs (97 to 100 atoms): 216 to 340 s each on 16 vCPUs (Intel Xeon).", "r²SCAN optical spectrum in VASP, 4 runs (97 to 100 atoms): 1,115 to 1,347 s each on 16 vCPUs (Intel Xeon)."]}